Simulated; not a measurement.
{"formula": "CaSO3", "space_group": "P2_1/m", "property": "spin–orbit splittings at the band edges", "method": {"name": "r²SCAN with spin–orbit coupling", "program": "dft", "known_error": "In our tests on 11 semiconductors with no atom heavier than tellurium, r²SCAN's split-off energies were typically 5% under the measured ones (in Carrier and Wei, arXiv:cond-mat/0403409), while its gaps are usually too narrow, and its spin splittings have had only one test against measurement (Sakano et al., arXiv:1205.3005)."}, "notes": ["The bands, and so the gap, were made self-consistent with spin–orbit coupling, with no atom moved.", "The crystal has an inversion, which with time reversal keeps every level twofold, so no band's spins are split.", "Coordinates of k are in the reciprocal axes of the conventional cell.", "The remaining notes are on the crystal's structure and ground state.", "The gap in r²SCAN is typically 20 to 30% too narrow, by our tests."], "structure": {"cell": {"a": 4.257, "b": 5.115, "c": 5.99, "beta": 105.99}, "sites": [["Ca", "2e", 0.1559, 0.25, 0.2827], ["S", "2e", 0.4247, 0.25, 0.8324], ["O", "2e", 0.7983, 0.25, 0.8818], ["O", "4f", 0.3139, 0.015, 0.6705]], "relaxed_in": "r²SCAN", "starting_structure": "a calculated one from the Open Quantum Materials Database"}, "values": {"r²SCAN_gap_without_the_coupling_eV": 4.73, "r²SCAN_gap_with_the_coupling_eV": 4.73, "valence_top_at": "near k = (0.5, 0.25, −0.5)", "conduction_bottom_at": "near k = (0.5, 0.33, −0.5)", "valence_spin_splitting_meV": 0, "valence_spin_splitting_coefficient_α_eV_Å": 0, "conduction_spin_splitting_meV": 0, "conduction_spin_splitting_coefficient_α_eV_Å": 0}, "ground_state": {"method": "r²SCAN", "program": "dft", "energy_above_hull_meV_per_atom": 101, "magnetic_order": "none"}, "notes_on_the_results": {"notes": ["Without the coupling, neither edge is a threefold level that lies clear of the other bands, so no split-off energy is given.", "The remaining notes are on the crystal's structure and ground state.", "Another structure of this formula, one built by analogy with a form of CaSeO₃, in space group P2_1/c, lies 17 meV per atom below the crystal."]}, "run_times": {"this_property": ["r²SCAN+SOC single point with band energies (10 atoms, 72 k-points, with a search for the band edges over many further k-points): 7 s on 16 vCPUs (AMD EPYC)."]}}